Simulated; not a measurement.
{"formula": "AgPO3", "space_group": "P2_1/c", "property": "band gap", "method": {"name": "HSE06, without phonons or spin–orbit coupling, but for the values that name the coupling", "program": "dft", "known_error": "In our tests on 80 compounds of Cu or Ag, HSE06 missed the measured gap by 0.35 eV on average, and was usually too narrow."}, "notes": ["Coordinates of k are in the reciprocal axes of the conventional cell.", "The remaining notes are on the crystal's structure and ground state.", "A crystal with this formula and space group has been made, but this one began from another, predicted structure, and needn't have the same arrangement of atoms."], "caution": "The crystal's structure or ground state is in some doubt; see the notes after the results.", "structure": {"cell": {"a": 5.825, "b": 4.278, "c": 11.272, "beta": 109.72}, "sites": [["Ag", "4e", 0.1685, 0.139, 0.4222], ["P", "4e", 0.3563, 0.6277, 0.6709], ["O", "4e", 0.1174, 0.4928, 0.6679], ["O", "4e", 0.4335, 0.6309, 0.2868], ["O", "4e", 0.3842, 0.7256, 0.0565]], "relaxed_in": "r²SCAN", "starting_structure": "a calculated one from the Alexandria database"}, "values": {"band_gap_eV": 3.82, "gap_type": "indirect", "valence_top_at": "zone-boundary point k = (0.5, 0, 0)", "conduction_bottom_at": "Γ", "least_direct_gap_eV": 4.17, "least_direct_gap_at": "Γ", "band_gap_with_spin_orbit_eV": 3.78}, "ground_state": {"method": "r²SCAN", "program": "dft", "energy_above_hull_meV_per_atom": 14, "band_gap_eV": 2.56, "magnetic_order": "none"}, "notes_on_the_results": {"notes": ["The gap with spin–orbit coupling is HSE06's, less the 0.04 eV that the coupling takes from the gap in r²SCAN on this structure.", "The remaining notes are on the crystal's structure and ground state.", "The crystal's relaxation moved far from the starting structure.", "The crystal lies 14 meV per atom above another structure of this formula, a measured one (COD 2229539) in space group P2_1/c too but with its atoms arranged differently."]}, "run_times": {"this_property": ["HSE06 single point with band energies (20 atoms, 40 k-points, bands at 4 k-points): 38 s on 16 vCPUs (AMD EPYC).", "r²SCAN+SOC single point with band energies (20 atoms, 36 k-points, with a search for the band edges over many further k-points): 19 s on 16 vCPUs (AMD EPYC).", "Together these used 15 vCPU-minutes.", "Of these, the runs added for a study of the band edges with spin–orbit coupling (methods run: r²SCAN+SOC) used 5.1 vCPU-minutes.", "A calculation may also rest on runs that weren't added for it."]}}